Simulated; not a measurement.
{"formula": "ZnIn2Te2Se2", "space_group": "C2", "property": "effective masses", "method": {"name": "r²SCAN+rVV10 without spin–orbit coupling or phonons, as the bare bands' conductivity masses, averaged over each edge's carriers at 300 K", "program": "The DFT code and BoltzTraP2 26.3.1", "known_error": "In our tests against HSE06 with spin–orbit coupling, r²SCAN's mean masses were 8% off for the electrons of 12 semiconductors and 13% off for the holes of nine, which were mostly too light."}, "notes": ["A carrier's mass is the harmonic mean over directions.", "The distance to the next band is the least at one k-point, among the states within 0.1 eV of the edge.", "Spin–orbit coupling on its heavy atoms can change the masses markedly.", "The remaining notes are on the crystal's structure and ground state.", "Without spin–orbit coupling, a narrow gap in r²SCAN+rVV10 of a compound of Sb, Te, Hg or Tl can be too wide as well as too narrow.", "With spin–orbit coupling a gap in r²SCAN+rVV10 is usually too narrow, so it needn't be nearer the real one than the gap without."], "structure": {"cell": {"a": 8.342, "b": 11.852, "c": 5.961, "beta": 134.11}, "sites": [["Zn", "2a", 0, 0, 0], ["In", "2a", 0, 0.4974, 0], ["In", "2b", 0, 0.235, 0.5], ["Te", "4c", 0.2069, 0.8595, 0.4769], ["Se", "4c", 0.2457, 0.623, 0.9719]], "relaxed_in": "r²SCAN+rVV10", "starting_structure": "a calculated one from the Open Quantum Materials Database"}, "values": {"electron_mass_mₑ": 0.16, "electron_masses_by_direction_mₑ": {"at 7° from a": 0.13, "at 7° from the normal to the ab plane": 0.17, "along b": 0.18}, "electron_density_of_states_mass_mₑ": 0.15, "effective_density_of_conduction_states_at_300_K_per_cm3": 1.5e+18, "conduction_bottom_at": "Γ", "distance_to_the_next_conduction_band_eV": 0.88, "hole_mass_mₑ": 0.34, "hole_masses_by_direction_mₑ": {"at 2° from a": 0.14, "along b": 0.83, "at 2° from the normal to the ab plane": 6.2}, "hole_density_of_states_mass_mₑ": 0.79, "effective_density_of_valence_states_at_300_K_per_cm3": 1.8e+19, "valence_top_at": "Γ", "distance_to_the_next_valence_band_eV": 0.27}, "ground_state": {"method": "r²SCAN+rVV10", "program": "dft", "energy_above_hull_meV_per_atom": 17, "magnetic_order": "none"}, "run_times": {"this_property": ["r²SCAN+rVV10 single point with band energies, 2 runs (7 atoms, 48 k-points): 15 s (bands at 21 k-points) and 24 s (bands at 75 k-points) on 4 vCPUs (AMD EPYC).", "r²SCAN+rVV10 single point with band energies, 4 runs (7 atoms, 48 k-points): from 11 s (bands at 320 k-points) to 28 s (bands at 291 k-points) on 16 vCPUs (AMD EPYC), summing to 73 s.", "BoltzTraP2, band interpolation and Boltzmann transport (7 atoms, 4 bands, 610 irreducible k-points): 23 s on 4 vCPUs (AMD EPYC).", "Together these used 24 vCPU-minutes."]}}